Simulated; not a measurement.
{"formula": "V4W3Cr2", "space_group": "C2/m", "property": "magnetic ground state among collinear orders", "method": {"name": "r²SCAN", "program": "dft", "known_error": "On metals of V to Ni other than oxides and halides in our tests, it told rightly whether a magnet has a net moment or is an antiferromagnet in 82 of 96, made strong magnets' net moments 14% too large on average, and gave moments to 13 of 22 that have no magnetic order. Its competing phases and elements may have used any of our builds. Put on one zero, their energies agreed within 0.13 meV per atom in nine of ten, but about one magnetic run in fifty ended in another state."}, "notes": ["The values leave out spin–orbit coupling.", "r²SCAN puts the magnetic metals Cr, Fe and Co too low in energy beside many of their compounds, so one that has been made can seem unstable, most of all where that element is among its competing phases."], "values": {"magnetic_order": "none", "kind_of_order_is_decided_in_this_method": true, "net_moment_μB_per_formula_unit": 0.0}, "structure": {"cell": {"a": 9.041, "b": 4.242, "c": 6.562, "beta": 102.31}, "sites": [["V", "4i", 0.1156, 0, 0.6635], ["V", "4i", 0.3311, 0, 0.0059], ["W", "2a", 0, 0, 0], ["W", "4i", 0.439, 0, 0.6643], ["Cr", "4i", 0.2229, 0, 0.3333]], "relaxed_in": "r²SCAN", "starting_structure": "a calculated one from the Alexandria database"}, "ground_state": {"method": "r²SCAN", "program": "dft", "energy_above_hull_meV_per_atom": 53}, "notes_on_the_results": {"notes": ["No lower state came from starting with parallel or opposed spins."]}}